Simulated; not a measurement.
{"formula": "C15H15N3O5S", "space_group": "P-1", "property": "relaxed structure and formation energy", "method": {"name": "r²SCAN+rVV10", "program": "dft", "known_error": "On molecular and organic crystals with hydrogen in our tests, none with a Hubbard U, it put 14 formation energies 0.1 eV per atom below their measured enthalpies, and made volumes 5% too small, on average. Its competing phases and elements may have used any of our builds. Put on one zero, their energies agreed within 0.13 meV per atom in nine of ten, but about one magnetic run in fifty ended in another state."}, "notes": ["The hull is built from a list of measured and predicted phases of these elements, in the same method. Most of those were relaxed by a learned potential and then loosely by DFT, which in a few left the potential's cell as it was.", "The formation energy leaves out zero-point energy, which matters with so much hydrogen, and in our tests those of compounds rich in N–H bonds lay 0.06 to 0.19 eV per atom below their measured enthalpies.", "The cohesive energy is relative to free atoms, and not to free molecules.", "An organic compound can lie far above the hull and still keep, since its bonds change only over high barriers.", "The groups are judged by their atoms' distances, and leave out bonds to metals.", "A label such as C1 counts that element's sites, in the structure's order.", "The formation energy is relative to graphite, H₂ molecules, O₂ molecules, N₂ molecules and orthorhombic S₈.", "Our list of phases has no other structure of this formula, so none was compared.", "In a crystal of molecules, the gap in r²SCAN+rVV10 was typically 35 to 45% narrower than by G₀W₀ in our tests."], "structure": {"cell": {"a": 8.861, "b": 9.334, "c": 9.479, "alpha": 88.52, "beta": 75.21, "gamma": 74.55}, "sites": [["C", "2i", 0.0057, 0.3033, 0.0261], ["C", "2i", 0.095, 0.6633, 0.1814], ["C", "2i", 0.1873, 0.666, 0.397], ["C", "2i", 0.2626, 0.4954, 0.5492], ["C", "2i", 0.295, 0.6268, 0.5851], ["C", "2i", 0.2986, 0.3673, 0.6254], ["C", "2i", 0.2937, 0.9392, 0.9274], ["C", "2i", 0.3178, 0.0121, 0.7975], ["C", "2i", 0.3707, 0.6339, 0.6946], ["C", "2i", 0.3709, 0.3756, 0.7381], ["C", "2i", 0.3951, 0.0976, 0.2491], ["C", "2i", 0.4078, 0.5056, 0.771], ["C", "2i", 0.4186, 0.1759, 0.1214], ["C", "2i", 0.4254, 0.844, 0.9668], ["C", "2i", 0.4738, 0.9947, 0.7092], ["H", "2i", 0.0345, 0.2133, 0.0979], ["H", "2i", 0.11, 0.3453, 0.9782], ["H", "2i", 0.0941, 0.606, 0.9155], ["H", "2i", 0.1188, 0.8512, 0.2827], ["H", "2i", 0.1627, 0.4495, 0.3767], ["H", "2i", 0.1728, 0.9542, 0.9973], ["H", "2i", 0.2152, 0.0809, 0.7636], ["H", "2i", 0.2378, 0.8439, 0.4914], ["H", "2i", 0.2718, 0.2666, 0.5975], ["H", "2i", 0.3155, 0.2508, 0.0926], ["H", "2i", 0.3999, 0.7341, 0.7189], ["H", "2i", 0.4006, 0.2781, 0.8006], ["H", "2i", 0.4054, 0.7858, 0.0676], ["H", "2i", 0.4664, 0.5072, 0.8583], ["H", "2i", 0.4943, 0.052, 0.6083], ["O", "2i", 0.0403, 0.7605, 0.089], ["O", "2i", 0.1133, 0.5301, 0.1745], ["O", "2i", 0.1122, 0.2683, 0.3796], ["O", "2i", 0.1233, 0.0325, 0.2691], ["O", "2i", 0.2135, 0.0355, 0.4911], ["N", "2i", 0.1303, 0.7375, 0.2881], ["N", "2i", 0.1974, 0.5242, 0.43], ["N", "2i", 0.2451, 0.7312, 0.488], ["S", "2i", 0.1954, 0.1103, 0.3558]], "relaxed_in": "r²SCAN+rVV10", "before_relaxation": {"source": "a measured one from the Crystallography Open Database", "space_group": "P-1", "cell": {"a": 9.007, "b": 9.394, "c": 9.664, "alpha": 87.94, "beta": 75.77, "gamma": 74.92}, "sites": [["C", "2i", 0.0056, 0.2962, 0.0228], ["C", "2i", 0.0898, 0.667, 0.1851], ["C", "2i", 0.1829, 0.6671, 0.3968], ["C", "2i", 0.2615, 0.4959, 0.5454], ["C", "2i", 0.292, 0.6265, 0.5805], ["C", "2i", 0.2989, 0.3683, 0.62], ["C", "2i", 0.306, 0.9305, 0.9257], ["C", "2i", 0.3257, 0.005, 0.7989], ["C", "2i", 0.3664, 0.6335, 0.6886], ["C", "2i", 0.3697, 0.3765, 0.7296], ["C", "2i", 0.393, 0.1004, 0.2499], ["C", "2i", 0.4047, 0.5057, 0.7627], ["C", "2i", 0.4132, 0.1796, 0.1253], ["C", "2i", 0.436, 0.8373, 0.9619], ["C", "2i", 0.4763, 0.9903, 0.7115], ["H", "2i", 0.0451, 0.2163, 0.083], ["H", "2i", 0.0877, 0.3481, 0.985], ["H", "2i", 0.0892, 0.6345, 0.9203], ["H", "2i", 0.1095, 0.8356, 0.2866], ["H", "2i", 0.1647, 0.4628, 0.3835], ["H", "2i", 0.2033, 0.9434, 0.9875], ["H", "2i", 0.236, 0.0661, 0.7719], ["H", "2i", 0.2446, 0.8238, 0.4842], ["H", "2i", 0.2769, 0.2798, 0.5968], ["H", "2i", 0.3244, 0.2448, 0.1004], ["H", "2i", 0.3899, 0.7215, 0.7108], ["H", "2i", 0.3955, 0.2917, 0.7843], ["H", "2i", 0.4217, 0.7843, 0.0476], ["H", "2i", 0.4559, 0.5059, 0.8377], ["H", "2i", 0.4899, 0.0424, 0.6252], ["O", "2i", 0.0344, 0.7651, 0.0951], ["O", "2i", 0.1086, 0.536, 0.1774], ["O", "2i", 0.1185, 0.2649, 0.38], ["O", "2i", 0.1277, 0.0337, 0.2708], ["O", "2i", 0.2204, 0.0326, 0.4859], ["N", "2i", 0.1251, 0.7393, 0.2897], ["N", "2i", 0.1944, 0.5261, 0.4286], ["N", "2i", 0.2403, 0.7313, 0.4856], ["S", "2i", 0.1992, 0.1097, 0.3553]]}}, "values": {"formation_energy_eV_per_atom": -0.308, "energy_above_hull_meV_per_atom": 191, "cohesive_energy_eV_per_atom": 4.99, "band_gap_eV": 3.95, "gap_is_direct": false, "least_direct_gap_eV": 3.99, "density_g_per_cm3": 1.59, "volume_Å3_per_atom": 9.36, "magnetic_order": "none", "covalent_groups_of_non_metals_per_formula_unit": {"C9H10N3O2": 1, "C6H5O3S": 1}, "dimensions_of_bonding": 0, "is_polar": false, "nearest_neighbours_Å": {"H–N": 1.02, "C–H": 1.08, "C–O": 1.21, "C–N": 1.34, "C–C": 1.38, "O–S": 1.46}, "neighbours": {"C1": "3 H at 1.09 Å and 1 O at 1.45 Å", "C2": "2 O at 1.21 and 1.33 Å and 1 N at 1.38 Å", "C3": "3 N (2 at 1.34 and 1 at 1.35 Å)", "C4 and C5": "1 N at 1.38 to 1.39 Å and 2 C at 1.38 to 1.40 Å", "C6, C7, C8, C9, C10, C12, C13, C14 and C15": "1 H at 1.08 to 1.09 Å and 2 C at 1.38 to 1.40 Å (C–C–C 116 to 122°)", "C11": "2 C at 1.39 and 1.40 Å (121° apart) and 1 S at 1.77 Å", "H1, H2, H3, H6, H7, H9, H10, H11, H12, H13, H14 and H15": "1 C at 1.08 to 1.09 Å", "H4 and H8": "1 N at 1.04 Å, facing 1 O at 1.70 to 1.74 Å (N–H···O 174 to 176°)", "H5": "1 N at 1.02 Å, facing 1 O at 1.86 Å (N–H···O 147°)", "O1": "2 C at 1.33 and 1.45 Å (115° apart)", "O2": "1 C at 1.21 Å", "O3, O4 and O5": "1 S at 1.46 to 1.47 Å", "N1, N2 and N3": "1 H at 1.02 to 1.04 Å and 2 C at 1.34 to 1.39 Å (C–N–C 108 to 122°)", "S": "3 O (1 at 1.46 and 2 at 1.47 Å) and 1 C at 1.77 Å"}, "lowest_mixture_of_other_formulas": [{"formula": "(NH4)2CO3·H2O", "space_group": "Pnma", "share_of_atoms": 0.508, "formation_energy_eV_per_atom": -0.855, "structure_is_from": "OQMD"}, {"formula": "C", "share_of_atoms": 0.355}, {"formula": "(NH4)2S5", "space_group": "P2_1/c", "share_of_atoms": 0.064, "formation_energy_eV_per_atom": -0.3, "structure_is_from": "the Materials Project"}, {"formula": "(NH4)2S", "space_group": "Fm-3m", "share_of_atoms": 0.047, "formation_energy_eV_per_atom": -0.377, "structure_is_from": "OQMD"}, {"formula": "H2O", "space_group": "R-3", "share_of_atoms": 0.026, "formation_energy_eV_per_atom": -1.067, "structure_is_from": "the Materials Project"}], "energy_above_that_mixture_meV_per_atom": 191}, "measured": ["Measured at 170 K: a = 9.007 Å, b = 9.394 Å, c = 9.664 Å, α = 87.94°, β = 75.77° and γ = 74.92° (Sepassi et al., Acta Crystallographica E, 2006; COD 2210778). The relaxed volume is 4.6% smaller. In the measured cell, the relaxed fractional coordinates put every atom but H within 0.12 Å of its measured place, and every H within 0.27 Å. A measured place of H is often rough, above all where it was found with X-rays, which hardly see H and put it too near the atom that it is bonded to."], "notes_on_the_results": {"notes": ["DFT reaches this structure both by itself and after a learned potential has taken the relaxation's first steps. No distortion of lower symmetry was looked for, except any that an order of spins or orbitals brings, so the crystal may be unstable against one.", "The strongest bonds, judged by their lengths, form separate C₉H₁₀O₂N₃ and C₆H₅O₃S groups, and the shortest contact between those is H–O at 1.70 Å. Between atoms other than H it is O–N at 2.74 Å.", "No moments survive from a start with parallel spins.", "The band gap is indirect, from the zone-boundary point k = (0.5, 0.5, 0) to the zone-boundary point k = (0, 0, 0.5). The least direct gap lies at a point near k = (0.4, 0.15, 0.23). Here k is in the reciprocal axes of the conventional cell."]}, "run_times": {"relaxation_and_ground_state": ["The learned potential PET-MAD, first guess at the structure, which DFT may not use (78 atoms): 58 s on 4 vCPUs (AMD EPYC).", "r²SCAN+rVV10 single point, 2 runs (78 atoms, spin-polarised): 29 s (12 k-points) and 36 s (18 k-points) on 16 vCPUs (Intel Xeon).", "r²SCAN+rVV10 relaxation, 4 runs (78 atoms): from 8 s (12 k-points, 2 steps) to 1.7 min (60 k-points, 2 steps) on 16 vCPUs, summing to 3.2 min.", "r²SCAN+rVV10 single point with band energies, 2 runs (78 atoms, 12 k-points): 42 s (bands at 70 k-points) and 48 s (bands at 45 k-points) on 16 vCPUs (Intel Xeon).", "Together these used 96 vCPU-minutes."]}}